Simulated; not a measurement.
{"formula": "Y2RuZn16", "space_group": "R3m", "property": "Mössbauer parameters", "of": {"nucleus": "99Ru"}, "method": {"name": "r²SCAN", "program": "dft", "known_error": "In our tests its isomer shifts missed 11 measured ones by 0.06 mm/s on average, of a range of 1.9."}, "notes": ["The parameters are for atoms at rest. Velocities are for the γ ray of 89.4 keV. The coupling is eQVzz, for the excited level's tabulated quadrupole moment Q of +231 mb (Stone, IAEA, INDC(NDS)-0833, 2021).", "The isomer shift is against Ru metal, from the density at the nucleus by a straight line that is fitted to the measured shifts of 11 sites. Four of those are complex ions, which we calculated in salts of our own choice. We haven't compared this nucleus's calculated couplings with measured ones."], "values": {"sites": {"Ru": {"isomer_shift_mm_per_s": -0.56, "quadrupole_coupling_mm_per_s": 0.11, "Vzz_1e21_V_per_m2": 1.4, "asymmetry": 0, "Vzz_axis": "along c (towards a neighbouring Zn)"}}}, "structure": {"cell": {"a": 8.873, "c": 12.902}, "sites": [["Y", "3a", 0, 0, 0], ["Y", "3a", 0, 0, 0.335], ["Ru", "3a", 0, 0, 0.5618], ["Zn", "3a", 0, 0, 0.762], ["Zn", "9b", 0.1637, 0.8363, 0.4923], ["Zn", "9b", 0.166, 0.834, 0.1432], ["Zn", "9b", 0.1725, 0.8275, 0.8427], ["Zn", "18c", 0.0465, 0.3794, 0.3244]], "relaxed_in": "r²SCAN", "starting_structure": "a calculated one from the Alexandria database"}, "ground_state": {"method": "r²SCAN", "program": "dft", "energy_above_hull_meV_per_atom": 15, "magnetic_order": "none"}, "notes_on_the_results": {"notes": ["By Löwdin's projections, Ru's d orbitals hold 8.02 electrons, and dxy + dx²−y² − (dxz + dyz)/2 − dz² is −0.01, with z along the axis of Vzz. These counts move charge from anions to cations, so they compare only between sites with like neighbours, and to about 0.03 electron. A positive imbalance makes Vzz more positive, but uneven p orbitals, which aren't counted, often outweigh it."]}, "run_times": {"this_property": ["r²SCAN single point with electric field gradients, 2 runs (19 atoms): 20 s (400 k-points) and 54 s (686 k-points) on 16 vCPUs.", "r²SCAN single point (19 atoms, 400 k-points): 50 s on 16 vCPUs (Intel Xeon).", "Together these used 33 vCPU-minutes."]}}